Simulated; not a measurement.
{"formula": "GeVSe4", "space_group": "P2/m", "property": "magnetic ground state among collinear orders", "method": {"name": "r²SCAN+rVV10", "program": "dft", "known_error": "On metals of V to Ni other than oxides and halides in our tests, it told rightly whether a magnet has a net moment or is an antiferromagnet in 82 of 96, made strong magnets' net moments 14% too large on average, and gave moments to 13 of 22 that have no magnetic order. Its competing phases and elements may have used any of our builds. Put on one zero, their energies agreed within 0.13 meV per atom in nine of ten, but about one magnetic run in fifty ended in another state."}, "notes": ["The moments are spins alone, and a site's is that within a sphere whose radius is about 0.4 of its atom's shortest bond.", "A label such as Se1 counts that element's sites, in the structure's order.", "Plain r²SCAN's moments in the antiferromagnetic metals that we tested were about right where the measured ones are large, but 1 to 2 μB too high where those are about 2 μB or less. Plain r²SCAN also gives moments, small or large, to many metals that have no magnetic order.", "Without a U, r²SCAN+rVV10 can turn an insulating sulfide or selenide with moments into a metal, as r²SCAN did GaV₄S₈ in our tests, though most such metals had no gap in HSE06 either."], "caution": "Some of these results are doubtful; see the notes after them.", "structure": {"cell": {"a": 6.382, "b": 3.404, "c": 6.493, "beta": 109.28}, "sites": [["Ge", "1a", 0, 0, 0], ["V", "1e", 0.5, 0.5, 0], ["Se", "2m", 0.2511, 0, 0.7576], ["Se", "2n", 0.2631, 0.5, 0.2434]], "relaxed_in": "r²SCAN+rVV10", "starting_structure": "a calculated one from the Alexandria database"}, "values": {"magnetic_order": "antiferromagnetic", "kind_of_order_is_decided_in_this_method": true, "net_moment_μB_per_formula_unit": 0.0, "site_moments_μB": {"V": [1.31, -1.31], "Se1": [0.11, -0.11], "Se2": [0.06, -0.06]}, "list_of_orders": [{"order": "the ground state's order (spins opposed in none of the V–V pairs at 3.42 Å, all at 6.38 Å and none at 6.53 Å)", "energy_meV_per_magnetic_atom": -7.9}, {"order": "spins opposed in none of the V–V pairs at 3.42 Å, all at 6.38 Å and half at 6.53 Å", "energy_meV_per_magnetic_atom": -3.9}, {"order": "spins opposed in none of the V–V pairs at 3.42 Å, all at 6.38 Å and all at 6.53 Å", "energy_meV_per_magnetic_atom": -2.9}, {"order": "parallel spins", "energy_meV_per_magnetic_atom": 0}, {"order": "spins opposed in all of the V–V pairs at 3.42 Å, all at 6.38 Å and all at 6.53 Å (1.0 μB on V)", "energy_meV_per_magnetic_atom": 1.1}]}, "ground_state": {"method": "r²SCAN+rVV10", "program": "dft", "energy_above_hull_meV_per_atom": 96}, "notes_on_the_results": {"notes": ["By their coarse meshes of k-points, the list's energies can be several meV off.", "Spins are parallel out to 3.40 Å, and opposed in all of the V–V pairs at 6.38 Å and in none at 6.49 Å. The spins form alternating (100) layers, 6.0 Å apart.", "This is the lowest state found from 16 collinear starts. The list's distances and energies, per V, are from rougher runs with fewer k-points, on the structure relaxed from parallel spins. With the two compared states relaxed and with the full k-points, this state lies 11.7 meV per V below parallel spins. The list leaves out further states, from +1.6 up."]}}